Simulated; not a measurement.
{"formula": "Sc2RuZn2", "space_group": "I4/mmm", "property": "plasma frequency and Fermi velocity", "method": {"name": "r²SCAN", "program": "The DFT code and BoltzTraP2 26.3.1", "known_error": "In our tests on 28 metals, its plasma frequencies missed the measured ones by 13% in the median and were mostly too high, most of all in the magnets Fe and FeSn, at 1.7 and 2.6 times the measured."}, "notes": ["BoltzTraP2 interpolated the bands from 1624 irreducible k-points. The sums over the Fermi surface are at 300 K, without spin–orbit coupling. The plasma frequency is Drude's, unscreened. All electrons are taken to have one mean free path λ, which isn't calculated. Correlations that make electrons heavier are left out."], "structure": {"cell": {"a": 3.229, "c": 16.26}, "sites": [["Sc", "4e", 0, 0, 0.4066], ["Ru", "2a", 0, 0, 0], ["Zn", "4e", 0, 0, 0.2103]], "relaxed_in": "r²SCAN", "starting_structure": "a calculated one, made by putting other elements into a structure from the Materials Project or the Crystallography Open Database and relaxing it with the learned potential PET-OMat"}, "values": {"plasma_frequency_eV": 4.59, "rms_fermi_velocity_1e5_m_per_s": 6.95, "resistivity_times_mean_free_path_1e-16_ohm_m2": 17.8, "lowest_plasma_frequency_eV": 3.88, "highest_plasma_frequency_eV": 5.74, "resistivity_times_mean_free_path_along_best_axis_1e-16_ohm_m2": 10.8, "resistivity_times_mean_free_path_along_worst_axis_1e-16_ohm_m2": 26.1}, "ground_state": {"method": "r²SCAN", "program": "dft", "energy_above_hull_meV_per_atom": 44, "magnetic_order": "none"}, "notes_on_the_results": {"notes": ["The plasma frequency is 3.88 eV in the ab plane and 5.74 along c, with a root mean square of 4.59. On their own k-mesh, these sums have 0.28 states per eV and atom at the Fermi level.", "The resistivity times λ is 26.1 × 10⁻¹⁶ Ω m² in the ab plane and 10.8 along c, with a harmonic mean of 17.8."]}, "run_times": {"this_property": ["r²SCAN single point with band energies, 5 runs (5 atoms, 576 k-points): from 11 s (bands at 87 k-points) to 22 s (bands at 320 k-points) on 4 vCPUs (AMD EPYC), summing to 87 s.", "r²SCAN single point with band energies, 2 runs (5 atoms, 576 k-points): 7 s (bands at 528 k-points) and 13 s (bands at 1,624 k-points) on 16 vCPUs (AMD EPYC).", "BoltzTraP2, band interpolation and Boltzmann transport, 4 runs (5 atoms, 4 bands): from 7 s (87 irreducible k-points) to 26 s (1,624 irreducible k-points) on 4 vCPUs (AMD EPYC), summing to 53 s.", "Together these used 15 vCPU-minutes."]}}